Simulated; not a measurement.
{"formula": "TiF3", "space_group": "C2/c", "property": "surface energy and band edges", "of": {"face": "(0 0 1)", "termination": "half a plane of F, with Ti at 1.16 Å beneath it as cut"}, "method": {"name": "r²SCAN+U (U = 1.4 eV on Ti) on a slab", "program": "dft"}, "notes": ["The cut leaves half of one plane on each side, and a face that ends in a whole plane can have very different values.", "The cut breaks 12.6 Ti–F (1.93 to 2.01 Å) bonds per nm², for the two new faces together.", "In the slab, the orbitals that have a U started from the crystal's own filling. The free atoms were slightly shaken. The outer ions' other fillings weren't searched, and one may lie lower.", "The slab is bare and stoichiometric. A learned potential (PET-OMat) chose its cut and starting positions, from which r²SCAN+U relaxed it.", "The remaining notes are on the crystal's structure and ground state.", "In our tests on five chlorides and bromides, the gap in r²SCAN with a U was up to 1.5 eV too narrow. We have tested no fluoride, whose gap may be several eV too narrow.", "r²SCAN+U can choose the wrong magnetic order, or give one to a crystal that really has none.", "A U can give moments to a compound with one d electron that really has none, as it does the metal SrVO₃, and VO₂, whose ions really pair.", "With a U, an order of the d orbitals can distort a crystal far more than it really does."], "caution": "Some of these results are doubtful; see the notes after them.", "structure": {"cell": {"a": 8.957, "b": 5.312, "c": 5.487, "beta": 122.1}, "sites": [["Ti", "4c", 0.25, 0.25, 0], ["F", "4e", 0, 0.6457, 0.25], ["F", "8f", 0.2007, 0.051, 0.2444]], "relaxed_in": "r²SCAN+U (U = 1.4 eV on Ti)", "starting_structure": "a measured one from the Crystallography Open Database", "slab": {"atoms": 48, "thickness_A": 13.9, "surface_cell": {"a": 5.31, "b": 8.96, "gamma": 90.0}}}, "values": {"surface_energy_J_per_m2": null, "ionisation_energy_eV": null, "electron_affinity_eV": null}, "ground_state": {"method": "r²SCAN+U", "program": "dft", "energy_above_hull_meV_per_atom": 0, "magnetic_order": "ferromagnetic"}, "notes_on_the_results": {"notes": ["The slab, or the cell that it's set against, may not have kept the crystal's state of spins and orbitals. So its figures are unreliable, and none is given as a value.", "The remaining notes are on the crystal's structure and ground state.", "The crystal's relaxation began in space group R-3c with 8 atoms in the primitive cell, and didn't keep that symmetry."], "on_the_method": {"known_error": "None applies, since it gives no value."}}, "run_times": {"this_property": ["The learned potential PET-OMat, first guess at the structure, which DFT may not use (8 atoms): 7 s on 4 vCPUs (AMD EPYC).", "The learned potential PET-OMat, screening and relaxations of candidate slabs, 4 runs (at most 96 atoms): from 56 s (1 face) to 9.0 min (13 faces) on 16 vCPUs (AMD EPYC), summing to 14 min.", "r²SCAN+U relaxation in a fixed cell, 6 runs (spin-polarised): from 15 s (8 atoms, 120 k-points, 6 steps) to 3.9 min (48 atoms, 8 k-points, cell with vacuum, 16 steps) on 16 vCPUs (AMD EPYC), summing to 8.8 min.", "r²SCAN+U single point, 2 runs (8 atoms, spin-polarised): 21 s (112 k-points) and 23 s (120 k-points) on 4 vCPUs (AMD EPYC).", "r²SCAN+U single point, 4 runs (spin-polarised): from 10 s (16 atoms, 72 k-points) to 49 s (48 atoms, 12 k-points, cell with vacuum) on 16 vCPUs (AMD EPYC), summing to 1.8 min.", "r²SCAN+U single point with band energies (8 atoms, 4×4×4 k-mesh, bands at 1 k-point, spin-polarised): 10 s on 4 vCPUs (AMD EPYC).", "HSE06 single point with band energies (8 atoms, 4×4×4 k-mesh, bands at 2 k-points, spin-polarised): 27 s on 16 vCPUs (AMD EPYC).", "Together these used 6.8 vCPU-hours.", "These runs were for 3 cuts of its faces together."]}}